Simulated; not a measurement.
{"formula": "Ta3Nb4In", "space_group": "P4/mmm", "property": "electric field gradients and quadrupole couplings", "method": {"name": "r²SCAN", "program": "dft", "known_error": "In our tests on 74 crystals, 83 quadrupole couplings of various elements lay typically 10% from the measured ones, and within 25% four times in five, though small ones can be far off."}, "notes": ["The gradients are for atoms at rest. Vzz is the tensor's principal value of largest size. A coupling is the size of eQVzz/h, for the isotope's tabulated quadrupole moment Q (Stone, IAEA, INDC(NDS)-0833, 2021). A site's number counts its element's sites in the structure's order.", "Spin–orbit coupling is left out, which can move the gradients at and beside Ta and In. In our tests it moved some heavy elements' by next to nothing, and Bi's in Bi₂Se₃ by over half."], "caution": "Some of these results are doubtful; see the notes after them.", "structure": {"cell": {"a": 4.705, "c": 6.658}, "sites": [["Ta", "1a", 0, 0, 0], ["Ta", "1b", 0, 0, 0.5], ["Ta", "1c", 0.5, 0.5, 0], ["Nb", "4i", 0, 0.5, 0.239], ["In", "1d", 0.5, 0.5, 0.5]], "relaxed_in": "r²SCAN", "starting_structure": "a calculated one from the Alexandria database"}, "values": {"sites": {"Ta1": {"Vzz_1e21_V_per_m2": 3.38, "asymmetry": 0.0, "isotope": "181Ta", "quadrupole_coupling_size_MHz": 259, "highest_NQR_line_MHz": 55.5}, "Ta2": {"Vzz_1e21_V_per_m2": -18.7, "asymmetry": 0.0, "isotope": "181Ta", "quadrupole_coupling_size_MHz": 1433, "highest_NQR_line_MHz": 307}, "Ta3": {"Vzz_1e21_V_per_m2": 20.5, "asymmetry": 0.0, "isotope": "181Ta", "quadrupole_coupling_size_MHz": 1573, "highest_NQR_line_MHz": 337}, "Nb": {"Vzz_1e21_V_per_m2": 3.09, "asymmetry": 0.5, "isotope": "93Nb", "quadrupole_coupling_size_MHz": 23.9, "highest_NQR_line_MHz": 3.9}, "In": {"Vzz_1e21_V_per_m2": 0.6, "asymmetry": 0.0, "Vzz_axis": "along c", "isotope": "115In", "quadrupole_coupling_size_MHz": 11.2, "highest_NQR_line_MHz": 1.87}}}, "ground_state": {"method": "r²SCAN", "program": "dft", "energy_above_hull_meV_per_atom": 66, "magnetic_order": "none"}, "notes_on_the_results": {"notes": ["By Löwdin's projections, In's p orbital along the axis of Vzz holds 0.86 electrons, and the two across it 0.87 each on average. These counts move charge from anions to cations, so they compare only between sites with like neighbours, and to about 0.03 electron. In our tests an imbalance of under 0.2 electron followed the gradient poorly.", "At Ta1, Ta2, Ta3 and Nb, a coarser mesh of k-points may change the gradient by up to a quarter, or by 0.04 × 10²¹ V/m² where it is small."]}, "run_times": {"this_property": ["r²SCAN single point with electric field gradients (8 atoms, 2,592 k-points): 15 s on 16 vCPUs (AMD EPYC).", "r²SCAN single point with electric field gradients (8 atoms, 1,280 k-points): 26 s on 4 vCPUs (AMD EPYC).", "r²SCAN single point (8 atoms, 640 k-points): 20 s on 4 vCPUs (AMD EPYC).", "Together these used 7.1 vCPU-minutes."]}}